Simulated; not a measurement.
{"title": "Dissociative adsorption, on bare Cu(111): SiH₄ dissociates at its bond to H", "sort": "dissociative adsorption", "process": "Steps of this sort occur in chemical vapour and atomic layer deposition. These molecules and this surface are one of many combinations that were calculated for comparison, and need not be a working process.", "equation": "SiH₄ → SiH₃* + H*", "notation": "A star marks what is bound to the surface.", "surface": "bare Cu(111)", "molecules": ["SiH₄, silane"], "series": [{"series": "on several surfaces: SiH₄ dissociates at its bond to H", "what_changes": "the surface", "here": "bare Cu(111)"}, {"series": "on bare Cu(111): MH₄ dissociates at its bond to H", "what_changes": "the central atom M", "here": "Si"}, {"series": "on bare Cu(111): SiL₄ dissociates at its bond to L", "what_changes": "the ligand L", "here": "H"}, {"series": "on bare Cu(111): a precursor of Si dissociates at its bond to H", "what_changes": "the rest of the precursor", "here": "SiH₄"}, {"series": "on bare Cu(111): SiH₄ loses one H after another, the first as it arrives from the gas", "what_changes": "the number of ligands already lost", "here": 0}], "method": {"slab": "The slab was cut from the bulk crystal, with 4 atomic layers. The lowest 2 are held at the bulk's places. The cell has r²SCAN+rVV10's own lattice constants. For this record DFT relaxed all but the 32 held atoms of the slab's 64 (Cu₆₄), in a periodic cell of 10.07 by 10.07 Å at 120° (0.88 nm²) that is 25 Å high.", "dft": "Plane-wave PAW DFT in our DFT code, with a cutoff of 510 eV (around which the plane waves fade out), a 4×4 mesh of k-points shifted from Γ by 0.5 and 0.5 of a step, Gaussian smearing of 0.2 eV and a dipole correction. Each gas is one molecule in a box, at the same cutoff. Structures were converged on r²SCAN+rVV10's own forces, to 0.03 eV/Å unless a doubt says otherwise, by our optimiser, in which a learned potential only chooses the next point. Each energy is then a single point with a search for lower electronic states, magnetic ones included. The values in rev-vdW-DF2 and RPBE are such single points on r²SCAN+rVV10's structures, and not those methods' own minima or saddles. RPBE has no dispersion term, so can put a state that dispersion binds, as it does a large adsorbed molecule, far too high.", "search": "Paths were searched with the potential PET-MAD (PET-MAD-S 1.6, learned from r²SCAN without spin), with D3(BJ) added. From 6 choices of reacting atoms it relaxed 220 poses with the bonds half made, tried to climb from 32 of them to saddles, and drove the bonds from 20 other starts, and found 44 paths, repeats included. The choices were of these sorts: over one Cu atom; with the molecule's Si brought to a Cu atom bonded to nine Cu, and its H to a Cu atom bonded to nine Cu; with only the ligand brought to a Cu atom bonded to nine Cu. A second learned potential made 165 further searches for saddles and relaxed 200 poses of the adsorbed gas. 7 of the lowest paths were then tried in DFT. The record gives one that runs downhill from the gas if there is one, and otherwise the lowest, preferring those without side reactions. Each saddle has a negative curvature in DFT, and was followed down on both sides. A lower path, or another reaction altogether, may exist. Any barrier between the gas and the path's start wasn't searched for in DFT.", "zero_point_terms": "They are harmonic, from the vibrations of 6 atoms at and around the reacting bonds, with all the others held. Each is for r²SCAN+rVV10's own states, and needn't suit a method whose value is between others.", "warnings": "The optimiser's points go through the program's interface for dynamics, which can warn of a trajectory's energy whenever the search jumps to an unrelated structure. A real change of electronic state at a given structure shows against its single point, and is then listed as a doubt."}, "known_errors": ["This sort of step missed our check against measurements. Against 10 barriers from the gas to the dissociation of H₂, CH₄ and NH₃ on elemental metals, derived from experiments, r²SCAN+rVV10 was off by 0.34 eV on average (55% of their mean size), and too low in 9. Of 24 differences over 0.3 eV between those cases, r²SCAN+rVV10 had the right sign in 24, and was off by 0.26 eV (35%) on average. Most of the references are for a rigid face, where ours relaxes. That of H₂ on Ru is on the way in from the gas, where ours is a later saddle. No precursor was checked.", "In 97 random steps of this kind, searched with one potential, a second search with twice the tries found a path more than 0.1 eV lower, or one with no barrier, in 16, where barriers averaged 0.9 eV. Three slower ones hadn't ended, and neither search can find a mechanism that wasn't among its routes.", "On our structures, mostly of non-metals, VASP's single points repeated 133 of r²SCAN+rVV10's barriers to 0.008 eV on average (1% of their mean size), and 159 reaction energies to 0.012 eV (1%). A finer k-mesh moved such values by under 0.01 eV on average (under 1%), and by 0.17 eV at most.", "Energies are electronic ones, extrapolated to no smearing, with no zero-point, thermal or entropy terms and no spin–orbit coupling. They hold for this slab and coverage, and the slab's size wasn't varied for this case."], "reacting_bonds": {"site_and_mechanism": "over one Cu atom", "bonds_to_break": ["Si65–H66"], "pairs_that_the_search_drew_together": ["Si65–Cu60", "H66–Cu60"]}, "outcome": "One saddle was found on the path.", "values": [{"quantity": "barrier", "definition": "The energy of the saddle less that of the path's start.", "eV": {"r²SCAN+rVV10": 0.01, "rev-vdW-DF2": 0.02, "RPBE": 0.02}, "agreement": "The slab's 2 methods with dispersion span 0.01 eV.", "zero_point_term_to_add_eV": {"r²SCAN+rVV10": -0.04}}, {"quantity": "saddle's energy from the gas", "definition": "The energy of the saddle less that of the reactants apart. It's negative where the saddle lies below the gas's level.", "eV": {"r²SCAN+rVV10": -0.59, "rev-vdW-DF2": -0.19, "RPBE": 0.47}, "agreement": "The slab's 2 methods with dispersion agree on the sign, and span 0.40 eV, or 68% of r²SCAN+rVV10's value. RPBE, without dispersion, has the opposite sign to r²SCAN+rVV10.", "zero_point_term_to_add_eV": {"r²SCAN+rVV10": -0.07}}, {"quantity": "reverse barrier", "definition": "The energy of the saddle less that of the path's end.", "eV": {"r²SCAN+rVV10": 0.52, "rev-vdW-DF2": 0.49, "RPBE": 0.51}, "agreement": "The slab's 2 methods with dispersion span 0.03 eV, or 6% of r²SCAN+rVV10's value.", "zero_point_term_to_add_eV": {"r²SCAN+rVV10": -0.04}}, {"quantity": "largest rise", "definition": "Each method's own largest rise from one state to a later one, between the reactants and the products, among the states that it calculated. In r²SCAN+rVV10 it's from the path's start to the saddle.", "eV": {"r²SCAN+rVV10": 0.01, "rev-vdW-DF2": 0.02, "RPBE": 0.47}, "agreement": "The slab's 2 methods with dispersion span 0.01 eV.", "zero_point_term_to_add_eV": {"r²SCAN+rVV10": -0.04}}, {"quantity": "adsorption energy", "definition": "The energy of the path's start less that of the reactants apart. It's negative where the gas binds, before it reacts. Only places near the reacting sites were searched.", "eV": {"r²SCAN+rVV10": -0.6, "rev-vdW-DF2": -0.21, "RPBE": 0.44}, "agreement": "The slab's 2 methods with dispersion agree on the sign, and span 0.39 eV, or 65% of r²SCAN+rVV10's value. RPBE, without dispersion, has the opposite sign to r²SCAN+rVV10.", "zero_point_term_to_add_eV": {"r²SCAN+rVV10": -0.03}}, {"quantity": "reaction energy", "definition": "The energy of the path's end less that of the reactants apart. It's negative where the step releases energy. The product is the minimum in which this path ends, and may not be the lowest.", "eV": {"r²SCAN+rVV10": -1.11, "rev-vdW-DF2": -0.68, "RPBE": -0.04}, "agreement": "The slab's 2 methods with dispersion agree on the sign, and span 0.43 eV, or 39% of r²SCAN+rVV10's value. RPBE, without dispersion, has the same sign as r²SCAN+rVV10.", "zero_point_term_to_add_eV": {"r²SCAN+rVV10": -0.03}}], "rate_constants": {"about": "log₁₀ of rates in s⁻¹ over one saddle at one site, by harmonic transition-state theory. Each takes its method's energies, and r²SCAN+rVV10's quantum vibrations of the atoms that the zero-point terms cover, with those under 50 cm⁻¹ raised to that. The spread is that of the methods with dispersion. It isn't the whole error, since tunnelling, other paths, anharmonic motion and the other atoms' entropy are left out. None is given where a barrier is too low for the theory, or from a molecule that the method binds by under 3kT. They haven't been checked against measurements, and aren't rates of growth or etching.", "tables": [{"of": "From the gas over the saddle. It's for a free site and an ideal gas at 1 Torr, and holds while adsorbed molecules mostly desorb again. None is given where they would mostly fill the site.", "rates": [{"celsius": 300, "log10_per_second": {"r²SCAN+rVV10": null, "rev-vdW-DF2": 4.9, "RPBE": -1.0}}, {"celsius": 400, "log10_per_second": {"r²SCAN+rVV10": null, "rev-vdW-DF2": 4.6, "RPBE": -0.4}}]}, {"of": "Backwards from the path's end over the saddle.", "rates": [{"celsius": 100, "log10_per_second": {"r²SCAN+rVV10": 6.2, "rev-vdW-DF2": 6.6, "RPBE": 6.4}, "spread_in_decades": 0.4}, {"celsius": 200, "log10_per_second": {"r²SCAN+rVV10": 7.7, "rev-vdW-DF2": 8.0, "RPBE": 7.8}, "spread_in_decades": 0.3}, {"celsius": 300, "log10_per_second": {"r²SCAN+rVV10": 8.6, "rev-vdW-DF2": 8.9, "RPBE": 8.8}, "spread_in_decades": 0.3}, {"celsius": 400, "log10_per_second": {"r²SCAN+rVV10": 9.3, "rev-vdW-DF2": 9.5, "RPBE": 9.4}, "spread_in_decades": 0.2}]}]}, "notes": ["A separate search over sites and conformers found no product of this equation alone that lies more than 0.05 eV below this path's.", "In the potential, 4 of the 44 paths that were found reached the product with no saddle."], "states": {"about": "All of these are r²SCAN+rVV10's, unless a key names another method. An atom's number is its place in the cell, and a bonded neighbour is any atom within about 1.3 times the sum of the covalent radii, which at a saddle can be a mere contact. Energies count from the surface before the step, with any arriving gas far away. An imaginary wavenumber is from DFT's curvature along a direction that the optimiser's model gave, so its size is a lower limit. Stiff vibrations are the harmonic ones above 1300 cm⁻¹, of the atoms around the reacting bonds alone. Where a molecule has no bound empty level, its LUMO is a state of its box. A d band's centre is taken from 10 eV below the Fermi level to 5 eV above. The dipole is the whole cell's, and is positive where its positive end is on top.", "in_order": [{"state": "the surface before the step", "is": "a minimum", "bonded_neighbours_Å": {"Cu60": "9 Cu at 2.50 to 2.52"}, "bader_charges_e": {"Cu60": -0.03}, "work_function_eV": 4.93, "d_band_centres_from_the_fermi_level_eV": {"Cu60": -2.64}, "dipole_e_Å": 0.0}, {"state": "the arriving gas", "is": "a molecule of SiH₄", "lengths_Å": {"Si65–H66": 1.48}, "stiff_vibrations_per_cm": [2237, 2242, 2242, 2244], "bonded_neighbours_Å": {"Si65": "H66 1.48, H68 1.48, H67 1.48, H69 1.48", "H66": "Si65 1.48"}, "bader_charges_e": {"Si65": 2.77, "H66": -0.69}, "homo_lumo_gap_eV": {"r²SCAN+rVV10": 8.81}}, {"state": "the path's start", "is": "a minimum", "energy_eV": -0.6, "lengths_Å": {"Si65–H66": 1.7, "Si65–Cu60": 2.35, "H66–Cu60": 1.61}, "stiff_vibrations_per_cm": [1433, 1463, 2186, 2189], "bonded_neighbours_Å": {"Cu60": "H66 1.61, Si65 2.35, 9 Cu at 2.50 to 2.58", "Si65": "H67 1.49, H69 1.49, H68 1.70, H66 1.70, Cu60 2.35, Cu59 2.35", "H66": "Cu60 1.61, Si65 1.70"}, "bader_charges_e": {"Cu60": -0.01, "Si65": 2.27, "H66": -0.51, "sum over the atoms from the gas": -0.09}, "work_function_eV": 4.64, "dipole_e_Å": 0.15, "other_bonds_since_the_reactants": "Cu59–Si65 and Cu59–H68 formed"}, {"state": "the saddle", "is": "a saddle", "energy_eV": -0.59, "lengths_Å": {"Si65–H66": 1.89, "Si65–Cu60": 2.3, "H66–Cu60": 1.57}, "imaginary_wavenumber_per_cm": 441, "stiff_vibrations_per_cm": [1384, 1577, 2185, 2188], "bonded_neighbours_Å": {"Cu60": "H66 1.57, Si65 2.30, 9 Cu at 2.48 to 2.58", "Si65": "H67 1.49, H69 1.49, H68 1.65, H66 1.89, Cu60 2.30, Cu59 2.36", "H66": "Cu60 1.57, Si65 1.89"}, "bader_charges_e": {"Cu60": -0.07, "Si65": 2.13, "H66": -0.32, "sum over the atoms from the gas": -0.1}, "work_function_eV": 4.66, "dipole_e_Å": 0.14, "other_bonds_since_the_reactants": "Cu59–Si65 and Cu59–H68 formed"}, {"state": "the path's end", "is": "a minimum", "energy_eV": -1.11, "lengths_Å": {"Si65–H66": 3.31, "Si65–Cu60": 2.5, "H66–Cu60": 1.75}, "stiff_vibrations_per_cm": [1707, 2167, 2184], "bonded_neighbours_Å": {"Cu60": "H66 1.75, 9 Cu at 2.48 to 2.59, Si65 2.50", "Si65": "H69 1.49, H67 1.49, H68 1.57, Cu59 2.39, Cu64 2.40, Cu60 2.50", "H66": "Cu56 1.71, Cu57 1.71, Cu60 1.75"}, "bader_charges_e": {"Cu60": 0.08, "Si65": 1.92, "H66": -0.29, "sum over the atoms from the gas": -0.32}, "work_function_eV": 4.77, "dipole_e_Å": 0.09, "other_bonds_since_the_reactants": "Cu56–H66, Cu57–H66, Cu59–Si65, Cu59–H68 and Cu64–Si65 formed"}]}, "structures": {"about": "Positions in Å of the reacting groups and the atoms that hold them, with the vacuum along +z. The slab is periodic in its plane, so two bonded atoms may be printed a cell apart. The minima and saddles are r²SCAN+rVV10's.", "the path's start": "Cu56 3.73 3.64 12.12; Cu57 5.02 5.83 12.13; Cu59 7.56 1.43 12.22; Cu60 6.27 3.66 12.22; Cu64 8.83 3.65 12.12; Si65 6.88 2.53 14.18; H66 6.05 3.96 13.78; H67 7.91 3.14 15.07; H68 7.73 1.11 13.79; H69 5.83 1.91 15.02", "the saddle": "Cu56 3.72 3.64 12.12; Cu57 5.02 5.82 12.16; Cu59 7.56 1.44 12.24; Cu60 6.26 3.67 12.17; Cu64 8.82 3.65 12.12; Si65 6.82 2.63 14.14; H66 5.89 4.19 13.61; H67 7.78 3.34 15.03; H68 7.67 1.23 13.88; H69 5.72 2.10 14.98", "the path's end": "Cu56 3.77 3.64 12.17; Cu57 5.02 5.82 12.17; Cu59 7.54 1.41 12.25; Cu60 6.30 3.67 12.24; Cu64 8.78 3.67 12.16; Si65 7.71 2.86 14.14; H66 4.97 4.40 13.12; H67 8.95 3.07 14.95; H68 7.63 1.29 14.02; H69 6.56 3.18 15.03"}, "run_times": ["search for the step's paths with the learned potential PET-MAD and D3(BJ) (69 atoms): 1,724 s on 16 vCPUs (AMD EPYC).", "first guesses at the step's saddles with the learned potential PET-MAD and D3(BJ) (69 atoms): 277 s on 16 vCPUs (AMD EPYC).", "searches for saddles and their ends with a learned potential, and not DFT, 3 runs (69 atoms): 20 to 126 s each on one shared H100.", "turning groups about their bonds, with no energies: 2 s on 4 vCPUs (Intel Xeon).", "relaxations with a learned potential, and not DFT, 2 runs (69 atoms): 20 to 63 s each on one shared H100.", "checks of the proposed structures with the learned potential PET-MAD and D3(BJ), 2 runs (69 atoms): 17 to 78 s each on 8 vCPUs (AMD EPYC).", "r²SCAN+rVV10 relaxation in our DFT code, with the learned potential PET-MAD choosing the steps, 9 runs (64 to 69 atoms): 72 to 433 s each on 16 vCPUs (AMD EPYC, Intel Xeon).", "r²SCAN+rVV10 single point in our DFT code, with a search for lower electronic states, 12 runs (64 to 69 atoms): 537 to 2,286 s each on 16 vCPUs (AMD EPYC, Intel Xeon).", "r²SCAN+rVV10 relaxation of a molecule in our DFT code, with the learned potential PET-MAD choosing the steps (5 atoms): 16 s on 8 vCPUs (AMD EPYC).", "r²SCAN+rVV10 single point of a molecule in our DFT code, with a search for lower electronic states (5 atoms): 19 s on 8 vCPUs (AMD EPYC).", "r²SCAN+rVV10 search for saddles and their ends in our DFT code, with the learned potential PET-MAD choosing the steps (69 atoms): 6,875 s on 16 vCPUs (Intel Xeon).", "search for the lowest product with the learned potential PET-MAD and D3(BJ) (69 atoms): 255 s on 16 vCPUs (AMD EPYC).", "rev-vdW-DF2 single point of a molecule in our DFT code, with a search for lower electronic states (5 atoms): 16 s on 8 vCPUs (AMD EPYC).", "RPBE single point of a molecule in our DFT code, with a search for lower electronic states (5 atoms): 9 s on 8 vCPUs (AMD EPYC).", "rev-vdW-DF2 single point in our DFT code, with a search for lower electronic states (64 atoms): 382 s on 16 vCPUs (AMD EPYC).", "RPBE single point in our DFT code, with a search for lower electronic states (64 atoms): 287 s on 16 vCPUs (AMD EPYC).", "rev-vdW-DF2 single points on 3 structures in our DFT code, with a search for lower electronic states (69 atoms): 4,347 s on 16 vCPUs (Intel Xeon).", "RPBE single points on 3 structures in our DFT code, with a search for lower electronic states (69 atoms): 1,220 s on 16 vCPUs (AMD EPYC).", "r²SCAN+rVV10 force constants by finite differences in our DFT code, 4 runs (64 to 69 atoms): 233 to 1,617 s each on 16 vCPUs (AMD EPYC, Intel Xeon).", "r²SCAN+rVV10 force constants by finite differences in our DFT code (5 atoms): 67 s on 8 vCPUs (AMD EPYC)."]}